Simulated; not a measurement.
{"series": "Pairs of H in oxygen vacancies in amorphous In–Ga–Zn oxides in which Zn is 1/4 of the cations", "what_changes": "how much of the rest is Ga, in place of In, and the rate of cooling where the members' names differ in it", "about": "These values are gathered from the members' own records, and the series may have further members that aren't given here. A pair of members is compared in the methods that have both. The methods disagree on it if two put it in opposite orders, each by more than any stated margin, and it's otherwise too close to tell if one is within that margin. Signs are counted likewise. A percentage is null where the mean size is within the margin. Agreement between methods doesn't show that they're right.", "quantities": [{"quantity": "the share of sites that aren't at charge +2 with the Fermi level at the conduction edge, before any hop, in %", "methods_and_checks": ["Plane-wave PAW DFT, in periodic amorphous cells of about 72 metal atoms that a learned potential quenched and r²SCAN relaxed. r²SCAN found the structures, and the hybrids are single points there. DD-PBE0 has 1/ε∞ of exact exchange, and HISS is a double range-separated hybrid. \"HSE06, relaxed\" is no single point, but has each structure converged again in HSE06. At each charge DFT relaxed starting structures about the site, and for a full shell that stayed there a learned potential proposed more. The lowest form at the site was taken, which needn't be the lowest in the cell. Where hops were searched, it then settled, step by step, into any lower minimum that it reaches with its electrons kept, either over less than 0.2 eV or, if that minimum is no hop away, by a way no higher than its lowest hop. Values are for the settled form unless they say otherwise. At charge 0 only forms with both H on metals were searched, and others may lie lower. At +2, which was searched less widely, the pair is H₂, or one H on metal with a hydroxyl near it. A formation energy has the Fermi level at the conduction edge, counts O from ½O₂ and H from ½H₂ at rest, and has Kumagai and Oba's correction for a charge's images. A level (q/q′) is the Fermi level at which those charges tie. Levels are counted from the same method's conduction edge in the perfect cell, with its atoms at rest, so a negative one is in the gap and a positive one in the band. A site that traps nothing in r²SCAN counts as a donor in the hybrids too, in which no search was made. From each method's conduction edge, 29 levels lay on average 0.57 eV higher in r²SCAN than in the RPA with G₀W₀'s edge, and 0.40 higher in HSE06 (19 and 14% of G₀W₀'s gap). DD-PBE0's and HISS's differed from the RPA's by 2 and 5% of it (root mean squares), though their gaps are 17% wider. In a larger sample r²SCAN's offset from the RPA was about 60% greater in Ga₂O₃ than in In-rich films, and HSE06's 35% (from seven and eight levels), so both probably understate a fall in levels with Ga. Shallow forms may ionise in a larger cell, and are commonest in films with little Ga. We found no measured thermodynamic level or formation energy of this defect in an amorphous film, so those and their trends with composition are unchecked. HSE06's gap of amorphous InGaZnO₄ is 21% under measured ones, and DD-PBE0's and HISS's are 8 to 9% over."], "members": [{"member": "In:Ga:Zn = 2:1:1, cooled at 10 K/ps", "note": "Of 8 sites.", "r²SCAN": 0.0, "HSE06": 0.0, "DD-PBE0": 0.0, "HISS": 0.0}, {"member": "In:Ga:Zn = 1:2:1, cooled at 10 K/ps", "note": "Of 8 sites.", "r²SCAN": 0.0, "HSE06": 0.0, "DD-PBE0": 50.0, "HISS": 38.0}], "agreement": {"margin": 25.0, "all methods": {"on_each_member's_sign": {"agree": 0, "disagree": 0, "too_close_to_tell": 2}, "on_each_pair's_order": {"agree": 0, "disagree": 0, "too_close_to_tell": 1}}, "HSE06 against r²SCAN": {"on_each_member's_sign": {"agree": 0, "disagree": 0, "too_close_to_tell": 2}, "on_each_pair's_order": {"agree": 0, "disagree": 0, "too_close_to_tell": 1}, "mean_difference": 0.0, "mean_absolute_difference_as_percent_of_the_mean_size": null, "mean_absolute_difference_in_changes_between_members_as_percent_of_their_mean_size": null}, "DD-PBE0 against r²SCAN": {"on_each_member's_sign": {"agree": 0, "disagree": 0, "too_close_to_tell": 2}, "on_each_pair's_order": {"agree": 0, "disagree": 0, "too_close_to_tell": 1}, "mean_difference": 25.0, "mean_absolute_difference_as_percent_of_the_mean_size": null, "mean_absolute_difference_in_changes_between_members_as_percent_of_their_mean_size": null}, "HISS against r²SCAN": {"on_each_member's_sign": {"agree": 0, "disagree": 0, "too_close_to_tell": 2}, "on_each_pair's_order": {"agree": 0, "disagree": 0, "too_close_to_tell": 1}, "mean_difference": 19.0, "mean_absolute_difference_as_percent_of_the_mean_size": null, "mean_absolute_difference_in_changes_between_members_as_percent_of_their_mean_size": null}}}, {"quantity": "the mean over sites of the level (+2/0) from the conduction edge, in eV", "methods_and_checks": ["Plane-wave PAW DFT, in periodic amorphous cells of about 72 metal atoms that a learned potential quenched and r²SCAN relaxed. r²SCAN found the structures, and the hybrids are single points there. DD-PBE0 has 1/ε∞ of exact exchange, and HISS is a double range-separated hybrid. \"HSE06, relaxed\" is no single point, but has each structure converged again in HSE06. At each charge DFT relaxed starting structures about the site, and for a full shell that stayed there a learned potential proposed more. The lowest form at the site was taken, which needn't be the lowest in the cell. Where hops were searched, it then settled, step by step, into any lower minimum that it reaches with its electrons kept, either over less than 0.2 eV or, if that minimum is no hop away, by a way no higher than its lowest hop. Values are for the settled form unless they say otherwise. At charge 0 only forms with both H on metals were searched, and others may lie lower. At +2, which was searched less widely, the pair is H₂, or one H on metal with a hydroxyl near it. A formation energy has the Fermi level at the conduction edge, counts O from ½O₂ and H from ½H₂ at rest, and has Kumagai and Oba's correction for a charge's images. A level (q/q′) is the Fermi level at which those charges tie. Levels are counted from the same method's conduction edge in the perfect cell, with its atoms at rest, so a negative one is in the gap and a positive one in the band. A site that has no such form, as one that traps nothing, has no value. Two sites of a cell that give the same values, as where they lead to one form, count once. The methods share their sites, so they can agree on a difference that is only the sites' scatter, and the margin is only about one standard error of a difference. From each method's conduction edge, 29 levels lay on average 0.57 eV higher in r²SCAN than in the RPA with G₀W₀'s edge, and 0.40 higher in HSE06 (19 and 14% of G₀W₀'s gap). DD-PBE0's and HISS's differed from the RPA's by 2 and 5% of it (root mean squares), though their gaps are 17% wider. In a larger sample r²SCAN's offset from the RPA was about 60% greater in Ga₂O₃ than in In-rich films, and HSE06's 35% (from seven and eight levels), so both probably understate a fall in levels with Ga. Shallow forms may ionise in a larger cell, and are commonest in films with little Ga. We found no measured thermodynamic level or formation energy of this defect in an amorphous film, so those and their trends with composition are unchecked. HSE06's gap of amorphous InGaZnO₄ is 21% under measured ones, and DD-PBE0's and HISS's are 8 to 9% over."], "members": [{"member": "In:Ga:Zn = 2:1:1, cooled at 10 K/ps", "note": "Over 8 of 8 sites, with a standard error of about 0.07.", "r²SCAN": 0.81, "HSE06": 0.65, "DD-PBE0": 0.27, "HISS": 0.26, "HSE06, relaxed": 0.61}, {"member": "In:Ga:Zn = 1:2:1, cooled at 10 K/ps", "note": "Over 8 of 8 sites, with a standard error of about 0.06.", "r²SCAN": 0.7, "HSE06": 0.53, "DD-PBE0": 0.08, "HISS": 0.17, "HSE06, relaxed": 0.49}], "agreement": {"margin": 0.1, "all methods": {"on_each_member's_sign": {"agree": 1, "disagree": 0, "too_close_to_tell": 1}, "on_each_pair's_order": {"agree": 0, "disagree": 0, "too_close_to_tell": 1}}, "HSE06 against r²SCAN": {"on_each_member's_sign": {"agree": 2, "disagree": 0}, "on_each_pair's_order": {"agree": 1, "disagree": 0}, "mean_difference": -0.165, "mean_absolute_difference_as_percent_of_the_mean_size": 21.9, "mean_absolute_difference_in_changes_between_members_as_percent_of_their_mean_size": 9.1}, "DD-PBE0 against r²SCAN": {"on_each_member's_sign": {"agree": 1, "disagree": 0, "too_close_to_tell": 1}, "on_each_pair's_order": {"agree": 1, "disagree": 0}, "mean_difference": -0.58, "mean_absolute_difference_as_percent_of_the_mean_size": 76.8, "mean_absolute_difference_in_changes_between_members_as_percent_of_their_mean_size": 72.7}, "HISS against r²SCAN": {"on_each_member's_sign": {"agree": 2, "disagree": 0}, "on_each_pair's_order": {"agree": 0, "disagree": 0, "too_close_to_tell": 1}, "mean_difference": -0.54, "mean_absolute_difference_as_percent_of_the_mean_size": 71.5, "mean_absolute_difference_in_changes_between_members_as_percent_of_their_mean_size": 18.2}, "HSE06, relaxed against r²SCAN": {"on_each_member's_sign": {"agree": 2, "disagree": 0}, "on_each_pair's_order": {"agree": 1, "disagree": 0}, "mean_difference": -0.205, "mean_absolute_difference_as_percent_of_the_mean_size": 27.2, "mean_absolute_difference_in_changes_between_members_as_percent_of_their_mean_size": 9.1}}}, {"quantity": "the mean over sites of the level (+2/0) from the conduction edge once each charge has made the most downhill of its lowest few hops, if any, in eV", "methods_and_checks": ["Plane-wave PAW DFT, in periodic amorphous cells of about 72 metal atoms that a learned potential quenched and r²SCAN relaxed. r²SCAN found the structures, and the hybrids are single points there. DD-PBE0 has 1/ε∞ of exact exchange, and HISS is a double range-separated hybrid. \"HSE06, relaxed\" is no single point, but has each structure converged again in HSE06. At each charge DFT relaxed starting structures about the site, and for a full shell that stayed there a learned potential proposed more. The lowest form at the site was taken, which needn't be the lowest in the cell. Where hops were searched, it then settled, step by step, into any lower minimum that it reaches with its electrons kept, either over less than 0.2 eV or, if that minimum is no hop away, by a way no higher than its lowest hop. Values are for the settled form unless they say otherwise. At charge 0 only forms with both H on metals were searched, and others may lie lower. At +2, which was searched less widely, the pair is H₂, or one H on metal with a hydroxyl near it. A formation energy has the Fermi level at the conduction edge, counts O from ½O₂ and H from ½H₂ at rest, and has Kumagai and Oba's correction for a charge's images. A level (q/q′) is the Fermi level at which those charges tie. Levels are counted from the same method's conduction edge in the perfect cell, with its atoms at rest, so a negative one is in the gap and a positive one in the band. A site that has no such form, as one that traps nothing, has no value. Two sites of a cell that give the same values, as where they lead to one form, count once. The methods share their sites, so they can agree on a difference that is only the sites' scatter, and the margin is only about one standard error of a difference. From each method's conduction edge, 29 levels lay on average 0.57 eV higher in r²SCAN than in the RPA with G₀W₀'s edge, and 0.40 higher in HSE06 (19 and 14% of G₀W₀'s gap). DD-PBE0's and HISS's differed from the RPA's by 2 and 5% of it (root mean squares), though their gaps are 17% wider. In a larger sample r²SCAN's offset from the RPA was about 60% greater in Ga₂O₃ than in In-rich films, and HSE06's 35% (from seven and eight levels), so both probably understate a fall in levels with Ga. Shallow forms may ionise in a larger cell, and are commonest in films with little Ga. We found no measured thermodynamic level or formation energy of this defect in an amorphous film, so those and their trends with composition are unchecked. HSE06's gap of amorphous InGaZnO₄ is 21% under measured ones, and DD-PBE0's and HISS's are 8 to 9% over."], "members": [{"member": "In:Ga:Zn = 2:1:1, cooled at 10 K/ps", "note": "Over 8 of 8 sites, with a standard error of about 0.09.", "r²SCAN": 0.75, "HSE06": 0.58, "DD-PBE0": 0.22, "HISS": 0.24, "HSE06, relaxed": 0.54}, {"member": "In:Ga:Zn = 1:2:1, cooled at 10 K/ps", "note": "Over 8 of 8 sites, with a standard error of about 0.08.", "r²SCAN": 0.6, "HSE06": 0.41, "DD-PBE0": -0.03, "HISS": 0.07, "HSE06, relaxed": 0.38}], "agreement": {"margin": 0.13, "all methods": {"on_each_member's_sign": {"agree": 1, "disagree": 0, "too_close_to_tell": 1}, "on_each_pair's_order": {"agree": 1, "disagree": 0}}, "HSE06 against r²SCAN": {"on_each_member's_sign": {"agree": 2, "disagree": 0}, "on_each_pair's_order": {"agree": 1, "disagree": 0}, "mean_difference": -0.18, "mean_absolute_difference_as_percent_of_the_mean_size": 26.7, "mean_absolute_difference_in_changes_between_members_as_percent_of_their_mean_size": 13.3}, "DD-PBE0 against r²SCAN": {"on_each_member's_sign": {"agree": 1, "disagree": 0, "too_close_to_tell": 1}, "on_each_pair's_order": {"agree": 1, "disagree": 0}, "mean_difference": -0.58, "mean_absolute_difference_as_percent_of_the_mean_size": 85.9, "mean_absolute_difference_in_changes_between_members_as_percent_of_their_mean_size": 66.7}, "HISS against r²SCAN": {"on_each_member's_sign": {"agree": 1, "disagree": 0, "too_close_to_tell": 1}, "on_each_pair's_order": {"agree": 1, "disagree": 0}, "mean_difference": -0.52, "mean_absolute_difference_as_percent_of_the_mean_size": 77.0, "mean_absolute_difference_in_changes_between_members_as_percent_of_their_mean_size": 13.3}, "HSE06, relaxed against r²SCAN": {"on_each_member's_sign": {"agree": 2, "disagree": 0}, "on_each_pair's_order": {"agree": 1, "disagree": 0}, "mean_difference": -0.215, "mean_absolute_difference_as_percent_of_the_mean_size": 31.9, "mean_absolute_difference_in_changes_between_members_as_percent_of_their_mean_size": 6.7}}}, {"quantity": "the mean over sites of the formation energy at charge +2, in eV", "methods_and_checks": ["Plane-wave PAW DFT, in periodic amorphous cells of about 72 metal atoms that a learned potential quenched and r²SCAN relaxed. r²SCAN found the structures, and the hybrids are single points there. DD-PBE0 has 1/ε∞ of exact exchange, and HISS is a double range-separated hybrid. \"HSE06, relaxed\" is no single point, but has each structure converged again in HSE06. At each charge DFT relaxed starting structures about the site, and for a full shell that stayed there a learned potential proposed more. The lowest form at the site was taken, which needn't be the lowest in the cell. Where hops were searched, it then settled, step by step, into any lower minimum that it reaches with its electrons kept, either over less than 0.2 eV or, if that minimum is no hop away, by a way no higher than its lowest hop. Values are for the settled form unless they say otherwise. At charge 0 only forms with both H on metals were searched, and others may lie lower. At +2, which was searched less widely, the pair is H₂, or one H on metal with a hydroxyl near it. A formation energy has the Fermi level at the conduction edge, counts O from ½O₂ and H from ½H₂ at rest, and has Kumagai and Oba's correction for a charge's images. A level (q/q′) is the Fermi level at which those charges tie. Levels are counted from the same method's conduction edge in the perfect cell, with its atoms at rest, so a negative one is in the gap and a positive one in the band. A site that has no such form, as one that traps nothing, has no value. Two sites of a cell that give the same values, as where they lead to one form, count once. The methods share their sites, so they can agree on a difference that is only the sites' scatter, and the margin is only about one standard error of a difference. From each method's conduction edge, 29 levels lay on average 0.57 eV higher in r²SCAN than in the RPA with G₀W₀'s edge, and 0.40 higher in HSE06 (19 and 14% of G₀W₀'s gap). DD-PBE0's and HISS's differed from the RPA's by 2 and 5% of it (root mean squares), though their gaps are 17% wider. In a larger sample r²SCAN's offset from the RPA was about 60% greater in Ga₂O₃ than in In-rich films, and HSE06's 35% (from seven and eight levels), so both probably understate a fall in levels with Ga. Shallow forms may ionise in a larger cell, and are commonest in films with little Ga. We found no measured thermodynamic level or formation energy of this defect in an amorphous film, so those and their trends with composition are unchecked. HSE06's gap of amorphous InGaZnO₄ is 21% under measured ones, and DD-PBE0's and HISS's are 8 to 9% over."], "members": [{"member": "In:Ga:Zn = 2:1:1, cooled at 10 K/ps", "note": "Over 8 of 8 sites, with a standard error of about 0.22.", "r²SCAN": 2.48, "HSE06": 2.67, "DD-PBE0": 3.41, "HISS": 3.65, "HSE06, relaxed": 2.74}, {"member": "In:Ga:Zn = 1:2:1, cooled at 10 K/ps", "note": "Over 8 of 8 sites, with a standard error of about 0.11.", "r²SCAN": 2.45, "HSE06": 2.7, "DD-PBE0": 3.61, "HISS": 3.63, "HSE06, relaxed": 2.76}], "agreement": {"margin": 0.3, "all methods": {"on_each_member's_sign": {"agree": 2, "disagree": 0}, "on_each_pair's_order": {"agree": 0, "disagree": 0, "too_close_to_tell": 1}}, "HSE06 against r²SCAN": {"on_each_member's_sign": {"agree": 2, "disagree": 0}, "on_each_pair's_order": {"agree": 0, "disagree": 0, "too_close_to_tell": 1}, "mean_difference": 0.22, "mean_absolute_difference_as_percent_of_the_mean_size": 8.9, "mean_absolute_difference_in_changes_between_members_as_percent_of_their_mean_size": null}, "DD-PBE0 against r²SCAN": {"on_each_member's_sign": {"agree": 2, "disagree": 0}, "on_each_pair's_order": {"agree": 0, "disagree": 0, "too_close_to_tell": 1}, "mean_difference": 1.04, "mean_absolute_difference_as_percent_of_the_mean_size": 42.4, "mean_absolute_difference_in_changes_between_members_as_percent_of_their_mean_size": null}, "HISS against r²SCAN": {"on_each_member's_sign": {"agree": 2, "disagree": 0}, "on_each_pair's_order": {"agree": 0, "disagree": 0, "too_close_to_tell": 1}, "mean_difference": 1.17, "mean_absolute_difference_as_percent_of_the_mean_size": 47.7, "mean_absolute_difference_in_changes_between_members_as_percent_of_their_mean_size": null}, "HSE06, relaxed against r²SCAN": {"on_each_member's_sign": {"agree": 2, "disagree": 0}, "on_each_pair's_order": {"agree": 0, "disagree": 0, "too_close_to_tell": 1}, "mean_difference": 0.285, "mean_absolute_difference_as_percent_of_the_mean_size": 11.6, "mean_absolute_difference_in_changes_between_members_as_percent_of_their_mean_size": null}}}, {"quantity": "the mean over sites of the formation energy at charge 0, in eV", "methods_and_checks": ["Plane-wave PAW DFT, in periodic amorphous cells of about 72 metal atoms that a learned potential quenched and r²SCAN relaxed. r²SCAN found the structures, and the hybrids are single points there. DD-PBE0 has 1/ε∞ of exact exchange, and HISS is a double range-separated hybrid. \"HSE06, relaxed\" is no single point, but has each structure converged again in HSE06. At each charge DFT relaxed starting structures about the site, and for a full shell that stayed there a learned potential proposed more. The lowest form at the site was taken, which needn't be the lowest in the cell. Where hops were searched, it then settled, step by step, into any lower minimum that it reaches with its electrons kept, either over less than 0.2 eV or, if that minimum is no hop away, by a way no higher than its lowest hop. Values are for the settled form unless they say otherwise. At charge 0 only forms with both H on metals were searched, and others may lie lower. At +2, which was searched less widely, the pair is H₂, or one H on metal with a hydroxyl near it. A formation energy has the Fermi level at the conduction edge, counts O from ½O₂ and H from ½H₂ at rest, and has Kumagai and Oba's correction for a charge's images. A level (q/q′) is the Fermi level at which those charges tie. Levels are counted from the same method's conduction edge in the perfect cell, with its atoms at rest, so a negative one is in the gap and a positive one in the band. A site that has no such form, as one that traps nothing, has no value. Two sites of a cell that give the same values, as where they lead to one form, count once. The methods share their sites, so they can agree on a difference that is only the sites' scatter, and the margin is only about one standard error of a difference. From each method's conduction edge, 29 levels lay on average 0.57 eV higher in r²SCAN than in the RPA with G₀W₀'s edge, and 0.40 higher in HSE06 (19 and 14% of G₀W₀'s gap). DD-PBE0's and HISS's differed from the RPA's by 2 and 5% of it (root mean squares), though their gaps are 17% wider. In a larger sample r²SCAN's offset from the RPA was about 60% greater in Ga₂O₃ than in In-rich films, and HSE06's 35% (from seven and eight levels), so both probably understate a fall in levels with Ga. Shallow forms may ionise in a larger cell, and are commonest in films with little Ga. We found no measured thermodynamic level or formation energy of this defect in an amorphous film, so those and their trends with composition are unchecked. HSE06's gap of amorphous InGaZnO₄ is 21% under measured ones, and DD-PBE0's and HISS's are 8 to 9% over."], "members": [{"member": "In:Ga:Zn = 2:1:1, cooled at 10 K/ps", "note": "Over 8 of 8 sites, with a standard error of about 0.14.", "r²SCAN": 4.1, "HSE06": 3.96, "DD-PBE0": 3.96, "HISS": 4.18, "HSE06, relaxed": 3.96}, {"member": "In:Ga:Zn = 1:2:1, cooled at 10 K/ps", "note": "Over 8 of 8 sites, with a standard error of about 0.11.", "r²SCAN": 3.85, "HSE06": 3.75, "DD-PBE0": 3.77, "HISS": 3.97, "HSE06, relaxed": 3.74}], "agreement": {"margin": 0.2, "all methods": {"on_each_member's_sign": {"agree": 2, "disagree": 0}, "on_each_pair's_order": {"agree": 0, "disagree": 0, "too_close_to_tell": 1}}, "HSE06 against r²SCAN": {"on_each_member's_sign": {"agree": 2, "disagree": 0}, "on_each_pair's_order": {"agree": 1, "disagree": 0}, "mean_difference": -0.12, "mean_absolute_difference_as_percent_of_the_mean_size": 3.0, "mean_absolute_difference_in_changes_between_members_as_percent_of_their_mean_size": 16.0}, "DD-PBE0 against r²SCAN": {"on_each_member's_sign": {"agree": 2, "disagree": 0}, "on_each_pair's_order": {"agree": 0, "disagree": 0, "too_close_to_tell": 1}, "mean_difference": -0.11, "mean_absolute_difference_as_percent_of_the_mean_size": 2.8, "mean_absolute_difference_in_changes_between_members_as_percent_of_their_mean_size": 24.0}, "HISS against r²SCAN": {"on_each_member's_sign": {"agree": 2, "disagree": 0}, "on_each_pair's_order": {"agree": 1, "disagree": 0}, "mean_difference": 0.1, "mean_absolute_difference_as_percent_of_the_mean_size": 2.5, "mean_absolute_difference_in_changes_between_members_as_percent_of_their_mean_size": 16.0}, "HSE06, relaxed against r²SCAN": {"on_each_member's_sign": {"agree": 2, "disagree": 0}, "on_each_pair's_order": {"agree": 1, "disagree": 0}, "mean_difference": -0.125, "mean_absolute_difference_as_percent_of_the_mean_size": 3.1, "mean_absolute_difference_in_changes_between_members_as_percent_of_their_mean_size": 12.0}}}, {"quantity": "the mean over sites of the energy of filling the same site's vacancy from H₂, from charge 0 to 0, for each H and with electrons at the conduction edge, in eV", "methods_and_checks": ["Plane-wave PAW DFT, in periodic amorphous cells of about 72 metal atoms that a learned potential quenched and r²SCAN relaxed. r²SCAN found the structures, and the hybrids are single points there. DD-PBE0 has 1/ε∞ of exact exchange, and HISS is a double range-separated hybrid. \"HSE06, relaxed\" is no single point, but has each structure converged again in HSE06. At each charge DFT relaxed starting structures about the site, and for a full shell that stayed there a learned potential proposed more. The lowest form at the site was taken, which needn't be the lowest in the cell. Where hops were searched, it then settled, step by step, into any lower minimum that it reaches with its electrons kept, either over less than 0.2 eV or, if that minimum is no hop away, by a way no higher than its lowest hop. Values are for the settled form unless they say otherwise. At charge 0 only forms with both H on metals were searched, and others may lie lower. At +2, which was searched less widely, the pair is H₂, or one H on metal with a hydroxyl near it. A formation energy has the Fermi level at the conduction edge, counts O from ½O₂ and H from ½H₂ at rest, and has Kumagai and Oba's correction for a charge's images. A level (q/q′) is the Fermi level at which those charges tie. Levels are counted from the same method's conduction edge in the perfect cell, with its atoms at rest, so a negative one is in the gap and a positive one in the band. A site that has no such form, as one that traps nothing, has no value. Two sites of a cell that give the same values, as where they lead to one form, count once. The methods share their sites, so they can agree on a difference that is only the sites' scatter, and the margin is only about one standard error of a difference. From each method's conduction edge, 29 levels lay on average 0.57 eV higher in r²SCAN than in the RPA with G₀W₀'s edge, and 0.40 higher in HSE06 (19 and 14% of G₀W₀'s gap). DD-PBE0's and HISS's differed from the RPA's by 2 and 5% of it (root mean squares), though their gaps are 17% wider. In a larger sample r²SCAN's offset from the RPA was about 60% greater in Ga₂O₃ than in In-rich films, and HSE06's 35% (from seven and eight levels), so both probably understate a fall in levels with Ga. Shallow forms may ionise in a larger cell, and are commonest in films with little Ga. We found no measured thermodynamic level or formation energy of this defect in an amorphous film, so those and their trends with composition are unchecked. HSE06's gap of amorphous InGaZnO₄ is 21% under measured ones, and DD-PBE0's and HISS's are 8 to 9% over."], "members": [{"member": "In:Ga:Zn = 2:1:1, cooled at 10 K/ps", "note": "Over 7 of 8 sites, with a standard error of about 0.07.", "r²SCAN": 0.21, "HSE06": 0.24, "DD-PBE0": 0.22, "HISS": 0.12, "HSE06, relaxed": 0.24}, {"member": "In:Ga:Zn = 1:2:1, cooled at 10 K/ps", "note": "Over 6 of 8 sites, with a standard error of about 0.05.", "r²SCAN": 0.1, "HSE06": 0.14, "DD-PBE0": 0.11, "HISS": 0.04, "HSE06, relaxed": 0.14}], "agreement": {"margin": 0.1, "all methods": {"on_each_member's_sign": {"agree": 1, "disagree": 0, "too_close_to_tell": 1}, "on_each_pair's_order": {"agree": 0, "disagree": 0, "too_close_to_tell": 1}}, "HSE06 against r²SCAN": {"on_each_member's_sign": {"agree": 1, "disagree": 0, "too_close_to_tell": 1}, "on_each_pair's_order": {"agree": 0, "disagree": 0, "too_close_to_tell": 1}, "mean_difference": 0.035, "mean_absolute_difference_as_percent_of_the_mean_size": 22.6, "mean_absolute_difference_in_changes_between_members_as_percent_of_their_mean_size": 9.1}, "DD-PBE0 against r²SCAN": {"on_each_member's_sign": {"agree": 1, "disagree": 0, "too_close_to_tell": 1}, "on_each_pair's_order": {"agree": 1, "disagree": 0}, "mean_difference": 0.01, "mean_absolute_difference_as_percent_of_the_mean_size": 6.5, "mean_absolute_difference_in_changes_between_members_as_percent_of_their_mean_size": 0.0}, "HISS against r²SCAN": {"on_each_member's_sign": {"agree": 1, "disagree": 0, "too_close_to_tell": 1}, "on_each_pair's_order": {"agree": 0, "disagree": 0, "too_close_to_tell": 1}, "mean_difference": -0.075, "mean_absolute_difference_as_percent_of_the_mean_size": 48.4, "mean_absolute_difference_in_changes_between_members_as_percent_of_their_mean_size": 27.3}, "HSE06, relaxed against r²SCAN": {"on_each_member's_sign": {"agree": 1, "disagree": 0, "too_close_to_tell": 1}, "on_each_pair's_order": {"agree": 0, "disagree": 0, "too_close_to_tell": 1}, "mean_difference": 0.035, "mean_absolute_difference_as_percent_of_the_mean_size": 22.6, "mean_absolute_difference_in_changes_between_members_as_percent_of_their_mean_size": 9.1}}}, {"quantity": "the mean over sites of the energy of filling the same site's vacancy from H₂, from charge +2 to 0, for each H and with electrons at the conduction edge, in eV", "methods_and_checks": ["Plane-wave PAW DFT, in periodic amorphous cells of about 72 metal atoms that a learned potential quenched and r²SCAN relaxed. r²SCAN found the structures, and the hybrids are single points there. DD-PBE0 has 1/ε∞ of exact exchange, and HISS is a double range-separated hybrid. \"HSE06, relaxed\" is no single point, but has each structure converged again in HSE06. At each charge DFT relaxed starting structures about the site, and for a full shell that stayed there a learned potential proposed more. The lowest form at the site was taken, which needn't be the lowest in the cell. Where hops were searched, it then settled, step by step, into any lower minimum that it reaches with its electrons kept, either over less than 0.2 eV or, if that minimum is no hop away, by a way no higher than its lowest hop. Values are for the settled form unless they say otherwise. At charge 0 only forms with both H on metals were searched, and others may lie lower. At +2, which was searched less widely, the pair is H₂, or one H on metal with a hydroxyl near it. A formation energy has the Fermi level at the conduction edge, counts O from ½O₂ and H from ½H₂ at rest, and has Kumagai and Oba's correction for a charge's images. A level (q/q′) is the Fermi level at which those charges tie. Levels are counted from the same method's conduction edge in the perfect cell, with its atoms at rest, so a negative one is in the gap and a positive one in the band. A site that has no such form, as one that traps nothing, has no value. Two sites of a cell that give the same values, as where they lead to one form, count once. The methods share their sites, so they can agree on a difference that is only the sites' scatter, and the margin is only about one standard error of a difference. From each method's conduction edge, 29 levels lay on average 0.57 eV higher in r²SCAN than in the RPA with G₀W₀'s edge, and 0.40 higher in HSE06 (19 and 14% of G₀W₀'s gap). DD-PBE0's and HISS's differed from the RPA's by 2 and 5% of it (root mean squares), though their gaps are 17% wider. In a larger sample r²SCAN's offset from the RPA was about 60% greater in Ga₂O₃ than in In-rich films, and HSE06's 35% (from seven and eight levels), so both probably understate a fall in levels with Ga. Shallow forms may ionise in a larger cell, and are commonest in films with little Ga. We found no measured thermodynamic level or formation energy of this defect in an amorphous film, so those and their trends with composition are unchecked. HSE06's gap of amorphous InGaZnO₄ is 21% under measured ones, and DD-PBE0's and HISS's are 8 to 9% over."], "members": [{"member": "In:Ga:Zn = 2:1:1, cooled at 10 K/ps", "note": "Over 7 of 8 sites, with a standard error of about 0.10.", "r²SCAN": 0.36, "HSE06": 0.17, "DD-PBE0": -0.22, "HISS": -0.32, "HSE06, relaxed": 0.13}, {"member": "In:Ga:Zn = 1:2:1, cooled at 10 K/ps", "note": "Over 6 of 8 sites, with a standard error of about 0.11.", "r²SCAN": 0.07, "HSE06": -0.1, "DD-PBE0": -0.57, "HISS": -0.53, "HSE06, relaxed": -0.14}], "agreement": {"margin": 0.15, "all methods": {"on_each_member's_sign": {"agree": 0, "disagree": 1, "too_close_to_tell": 1}, "on_each_pair's_order": {"agree": 1, "disagree": 0}}, "HSE06 against r²SCAN": {"on_each_member's_sign": {"agree": 1, "disagree": 0, "too_close_to_tell": 1}, "on_each_pair's_order": {"agree": 1, "disagree": 0}, "mean_difference": -0.18, "mean_absolute_difference_as_percent_of_the_mean_size": 83.7, "mean_absolute_difference_in_changes_between_members_as_percent_of_their_mean_size": 6.9}, "DD-PBE0 against r²SCAN": {"on_each_member's_sign": {"agree": 0, "disagree": 1, "too_close_to_tell": 1}, "on_each_pair's_order": {"agree": 1, "disagree": 0}, "mean_difference": -0.61, "mean_absolute_difference_as_percent_of_the_mean_size": 283.7, "mean_absolute_difference_in_changes_between_members_as_percent_of_their_mean_size": 20.7}, "HISS against r²SCAN": {"on_each_member's_sign": {"agree": 0, "disagree": 1, "too_close_to_tell": 1}, "on_each_pair's_order": {"agree": 1, "disagree": 0}, "mean_difference": -0.64, "mean_absolute_difference_as_percent_of_the_mean_size": 297.7, "mean_absolute_difference_in_changes_between_members_as_percent_of_their_mean_size": 27.6}, "HSE06, relaxed against r²SCAN": {"on_each_member's_sign": {"agree": 0, "disagree": 0, "too_close_to_tell": 2}, "on_each_pair's_order": {"agree": 1, "disagree": 0}, "mean_difference": -0.22, "mean_absolute_difference_as_percent_of_the_mean_size": 102.3, "mean_absolute_difference_in_changes_between_members_as_percent_of_their_mean_size": 6.9}}}, {"quantity": "the mean over sites of the barrier of the lowest hop found at charge 0 (H moves among the metals), in eV", "methods_and_checks": ["Plane-wave PAW DFT, in periodic amorphous cells of about 72 metal atoms that a learned potential quenched and r²SCAN relaxed. r²SCAN found the structures, and the hybrids are single points there. DD-PBE0 has 1/ε∞ of exact exchange, and HISS is a double range-separated hybrid. \"HSE06, relaxed\" is no single point, but has each structure converged again in HSE06. At each charge DFT relaxed starting structures about the site, and for a full shell that stayed there a learned potential proposed more. The lowest form at the site was taken, which needn't be the lowest in the cell. Where hops were searched, it then settled, step by step, into any lower minimum that it reaches with its electrons kept, either over less than 0.2 eV or, if that minimum is no hop away, by a way no higher than its lowest hop. Values are for the settled form unless they say otherwise. At charge 0 only forms with both H on metals were searched, and others may lie lower. At +2, which was searched less widely, the pair is H₂, or one H on metal with a hydroxyl near it. A hop moves an O or H by over 1.5 Å to another site, or changes what an H is bonded to. It keeps any trapped electrons at every minimum and saddle on its way, and in r²SCAN has a barrier back of at least 0.15 eV. Its barrier is r²SCAN's highest saddle over the start, with no zero-point energy or correction for images. Where it has several, those within 0.1 eV of that one were tested too, and some lower ones, as where its prefactor is large. Its rate adds the waiting time over any of them that lengthens the wait by a quarter or more in some method. An untested one may still be the slowest. A rate is along that one way, and counts no time in any minimum but the start. A hop's end may fall further. A single hop may be undone, so these aren't the activation energies of diffusion. A hop is a site's lowest of its sort in r²SCAN, even where the defect would sooner ionise. A site has no value where none of that sort was converged, and may have none where its search suggests a lower one, so those that have one needn't be typical. Nor has it one in a method in which the hop is shallow, with a filled level at its start or a counted saddle over the conduction edge or within 0.3 eV of it. Two sites of a cell that give the same values, as where they lead to one form, count once. The methods share their sites, so they can agree on a difference that is only the sites' scatter, and the margin is only about one standard error of a difference. Against the RPA at the same structures, 36 barriers of defects with H were on average 12% lower in r²SCAN, and 7 to 8% in HSE06 and DD-PBE0, while HISS's scattered by 12%. For 24 of bare vacancies, the root mean square difference was 5% in HSE06 and DD-PBE0, 10% in r²SCAN and 14% in HISS. Converged again in cells eight times as large, in r²SCAN at the lower cutoff, 61 barriers moved by 0.10 eV (root mean square; 12% of their mean), and most where the defect rearranges the film widely. Nine more had saddles whose filled level lay over r²SCAN's conduction edge or within 0.3 eV of it, and at least four of those ionised. Even with their electrons kept at the defect, the nine fell by 25% on average (17% in HSE06 at those structures), and two by over 75%. We found no measured barrier or rate that is known to be this defect's, so these values are unchecked. Models of films' anneals and transistors' drift that were built on like calculations have missed their tests against measurements."], "members": [{"member": "In:Ga:Zn = 2:1:1, cooled at 10 K/ps", "note": "Over 8 of 8 sites, with a standard error of about 0.09.", "r²SCAN": 0.53, "HSE06": 0.54, "DD-PBE0": 0.54, "HISS": 0.58, "HSE06, relaxed": 0.53}, {"member": "In:Ga:Zn = 1:2:1, cooled at 10 K/ps", "note": "Over 7 of 8 sites, with a standard error of about 0.16.", "r²SCAN": 0.63, "HSE06": 0.66, "DD-PBE0": 0.68, "HISS": 0.73, "HSE06, relaxed": 0.67}], "agreement": {"margin": 0.23, "all methods": {"on_each_member's_sign": {"agree": 2, "disagree": 0}, "on_each_pair's_order": {"agree": 0, "disagree": 0, "too_close_to_tell": 1}}, "HSE06 against r²SCAN": {"on_each_member's_sign": {"agree": 2, "disagree": 0}, "on_each_pair's_order": {"agree": 0, "disagree": 0, "too_close_to_tell": 1}, "mean_difference": 0.02, "mean_absolute_difference_as_percent_of_the_mean_size": 3.4, "mean_absolute_difference_in_changes_between_members_as_percent_of_their_mean_size": null}, "DD-PBE0 against r²SCAN": {"on_each_member's_sign": {"agree": 2, "disagree": 0}, "on_each_pair's_order": {"agree": 0, "disagree": 0, "too_close_to_tell": 1}, "mean_difference": 0.03, "mean_absolute_difference_as_percent_of_the_mean_size": 5.2, "mean_absolute_difference_in_changes_between_members_as_percent_of_their_mean_size": null}, "HISS against r²SCAN": {"on_each_member's_sign": {"agree": 2, "disagree": 0}, "on_each_pair's_order": {"agree": 0, "disagree": 0, "too_close_to_tell": 1}, "mean_difference": 0.075, "mean_absolute_difference_as_percent_of_the_mean_size": 12.9, "mean_absolute_difference_in_changes_between_members_as_percent_of_their_mean_size": null}, "HSE06, relaxed against r²SCAN": {"on_each_member's_sign": {"agree": 2, "disagree": 0}, "on_each_pair's_order": {"agree": 0, "disagree": 0, "too_close_to_tell": 1}, "mean_difference": 0.02, "mean_absolute_difference_as_percent_of_the_mean_size": 3.4, "mean_absolute_difference_in_changes_between_members_as_percent_of_their_mean_size": null}}}, {"quantity": "the mean over sites of log10 of the rate per second of the lowest hop found at charge 0 (H moves among the metals), at 400 °C", "methods_and_checks": ["Plane-wave PAW DFT, in periodic amorphous cells of about 72 metal atoms that a learned potential quenched and r²SCAN relaxed. r²SCAN found the structures, and the hybrids are single points there. DD-PBE0 has 1/ε∞ of exact exchange, and HISS is a double range-separated hybrid. \"HSE06, relaxed\" is no single point, but has each structure converged again in HSE06. At each charge DFT relaxed starting structures about the site, and for a full shell that stayed there a learned potential proposed more. The lowest form at the site was taken, which needn't be the lowest in the cell. Where hops were searched, it then settled, step by step, into any lower minimum that it reaches with its electrons kept, either over less than 0.2 eV or, if that minimum is no hop away, by a way no higher than its lowest hop. Values are for the settled form unless they say otherwise. At charge 0 only forms with both H on metals were searched, and others may lie lower. At +2, which was searched less widely, the pair is H₂, or one H on metal with a hydroxyl near it. A hop moves an O or H by over 1.5 Å to another site, or changes what an H is bonded to. It keeps any trapped electrons at every minimum and saddle on its way, and in r²SCAN has a barrier back of at least 0.15 eV. Its barrier is r²SCAN's highest saddle over the start, with no zero-point energy or correction for images. Where it has several, those within 0.1 eV of that one were tested too, and some lower ones, as where its prefactor is large. Its rate adds the waiting time over any of them that lengthens the wait by a quarter or more in some method. An untested one may still be the slowest. A rate is along that one way, and counts no time in any minimum but the start. A hop's end may fall further. A single hop may be undone, so these aren't the activation energies of diffusion. A hop is a site's lowest of its sort in r²SCAN, even where the defect would sooner ionise. A site has no value where none of that sort was converged, and may have none where its search suggests a lower one, so those that have one needn't be typical. Nor has it one in a method in which the hop is shallow, with a filled level at its start or a counted saddle over the conduction edge or within 0.3 eV of it. Rates are from harmonic transition-state theory with quantum modes and no thermal expansion, times Skodje and Truhlar's tunnelling factor for a parabolic barrier. A prefactor is one saddle's rate divided by exp(−barrier/kT), so it includes the zero-point energy, which the barrier leaves out. Every method's rate has r²SCAN's prefactor, in which any other mode within 15 cm⁻¹ of zero counts as 15. Two sites of a cell that give the same values, as where they lead to one form, count once. The methods share their sites, so they can agree on a difference that is only the sites' scatter, and the margin is only about one standard error of a difference. Against the RPA at the same structures, 36 barriers of defects with H were on average 12% lower in r²SCAN, and 7 to 8% in HSE06 and DD-PBE0, while HISS's scattered by 12%. For 24 of bare vacancies, the root mean square difference was 5% in HSE06 and DD-PBE0, 10% in r²SCAN and 14% in HISS. Converged again in cells eight times as large, in r²SCAN at the lower cutoff, 61 barriers moved by 0.10 eV (root mean square; 12% of their mean), and most where the defect rearranges the film widely. Nine more had saddles whose filled level lay over r²SCAN's conduction edge or within 0.3 eV of it, and at least four of those ionised. Even with their electrons kept at the defect, the nine fell by 25% on average (17% in HSE06 at those structures), and two by over 75%. We found no measured barrier or rate that is known to be this defect's, so these values are unchecked. Models of films' anneals and transistors' drift that were built on like calculations have missed their tests against measurements."], "members": [{"member": "In:Ga:Zn = 2:1:1, cooled at 10 K/ps", "note": "Over 8 of 8 sites, with a standard error of about 0.69.", "r²SCAN": 9.3, "HSE06": 9.2, "DD-PBE0": 9.2, "HISS": 8.9, "HSE06, relaxed": 9.3}, {"member": "In:Ga:Zn = 1:2:1, cooled at 10 K/ps", "note": "Over 7 of 8 sites, with a standard error of about 1.38.", "r²SCAN": 8.1, "HSE06": 7.9, "DD-PBE0": 7.8, "HISS": 7.4, "HSE06, relaxed": 7.8}], "agreement": {"margin": 1.95, "all methods": {"on_each_member's_sign": {"agree": 2, "disagree": 0}, "on_each_pair's_order": {"agree": 0, "disagree": 0, "too_close_to_tell": 1}}, "HSE06 against r²SCAN": {"on_each_member's_sign": {"agree": 2, "disagree": 0}, "on_each_pair's_order": {"agree": 0, "disagree": 0, "too_close_to_tell": 1}, "mean_difference": -0.15, "mean_absolute_difference_as_percent_of_the_mean_size": 1.7, "mean_absolute_difference_in_changes_between_members_as_percent_of_their_mean_size": null}, "DD-PBE0 against r²SCAN": {"on_each_member's_sign": {"agree": 2, "disagree": 0}, "on_each_pair's_order": {"agree": 0, "disagree": 0, "too_close_to_tell": 1}, "mean_difference": -0.2, "mean_absolute_difference_as_percent_of_the_mean_size": 2.3, "mean_absolute_difference_in_changes_between_members_as_percent_of_their_mean_size": null}, "HISS against r²SCAN": {"on_each_member's_sign": {"agree": 2, "disagree": 0}, "on_each_pair's_order": {"agree": 0, "disagree": 0, "too_close_to_tell": 1}, "mean_difference": -0.55, "mean_absolute_difference_as_percent_of_the_mean_size": 6.3, "mean_absolute_difference_in_changes_between_members_as_percent_of_their_mean_size": null}, "HSE06, relaxed against r²SCAN": {"on_each_member's_sign": {"agree": 2, "disagree": 0}, "on_each_pair's_order": {"agree": 0, "disagree": 0, "too_close_to_tell": 1}, "mean_difference": -0.15, "mean_absolute_difference_as_percent_of_the_mean_size": 1.7, "mean_absolute_difference_in_changes_between_members_as_percent_of_their_mean_size": null}}}, {"quantity": "the mean over sites of the barrier of the lowest hop found at charge 0 (from two H on metals to one H on metal and a hydroxyl), in eV", "methods_and_checks": ["Plane-wave PAW DFT, in periodic amorphous cells of about 72 metal atoms that a learned potential quenched and r²SCAN relaxed. r²SCAN found the structures, and the hybrids are single points there. DD-PBE0 has 1/ε∞ of exact exchange, and HISS is a double range-separated hybrid. \"HSE06, relaxed\" is no single point, but has each structure converged again in HSE06. At each charge DFT relaxed starting structures about the site, and for a full shell that stayed there a learned potential proposed more. The lowest form at the site was taken, which needn't be the lowest in the cell. Where hops were searched, it then settled, step by step, into any lower minimum that it reaches with its electrons kept, either over less than 0.2 eV or, if that minimum is no hop away, by a way no higher than its lowest hop. Values are for the settled form unless they say otherwise. At charge 0 only forms with both H on metals were searched, and others may lie lower. At +2, which was searched less widely, the pair is H₂, or one H on metal with a hydroxyl near it. A hop moves an O or H by over 1.5 Å to another site, or changes what an H is bonded to. It keeps any trapped electrons at every minimum and saddle on its way, and in r²SCAN has a barrier back of at least 0.15 eV. Its barrier is r²SCAN's highest saddle over the start, with no zero-point energy or correction for images. Where it has several, those within 0.1 eV of that one were tested too, and some lower ones, as where its prefactor is large. Its rate adds the waiting time over any of them that lengthens the wait by a quarter or more in some method. An untested one may still be the slowest. A rate is along that one way, and counts no time in any minimum but the start. A hop's end may fall further. A single hop may be undone, so these aren't the activation energies of diffusion. A hop is a site's lowest of its sort in r²SCAN, even where the defect would sooner ionise. A site has no value where none of that sort was converged, and may have none where its search suggests a lower one, so those that have one needn't be typical. Nor has it one in a method in which the hop is shallow, with a filled level at its start or a counted saddle over the conduction edge or within 0.3 eV of it. Two sites of a cell that give the same values, as where they lead to one form, count once. The methods share their sites, so they can agree on a difference that is only the sites' scatter, and the margin is only about one standard error of a difference. Against the RPA at the same structures, 36 barriers of defects with H were on average 12% lower in r²SCAN, and 7 to 8% in HSE06 and DD-PBE0, while HISS's scattered by 12%. For 24 of bare vacancies, the root mean square difference was 5% in HSE06 and DD-PBE0, 10% in r²SCAN and 14% in HISS. Converged again in cells eight times as large, in r²SCAN at the lower cutoff, 61 barriers moved by 0.10 eV (root mean square; 12% of their mean), and most where the defect rearranges the film widely. Nine more had saddles whose filled level lay over r²SCAN's conduction edge or within 0.3 eV of it, and at least four of those ionised. Even with their electrons kept at the defect, the nine fell by 25% on average (17% in HSE06 at those structures), and two by over 75%. We found no measured barrier or rate that is known to be this defect's, so these values are unchecked. Models of films' anneals and transistors' drift that were built on like calculations have missed their tests against measurements."], "members": [{"member": "In:Ga:Zn = 2:1:1, cooled at 10 K/ps", "note": "Over 8 of 8 sites, with a standard error of about 0.17.", "r²SCAN": 0.93, "HSE06": 1.0, "DD-PBE0": 1.03, "HISS": 1.21, "HSE06, relaxed": 1.0}, {"member": "In:Ga:Zn = 1:2:1, cooled at 10 K/ps", "note": "Over 6 of 8 sites, with a standard error of about 0.10.", "r²SCAN": 1.12, "HSE06": 1.16, "DD-PBE0": 1.21, "HISS": 1.35, "HSE06, relaxed": 1.16}], "agreement": {"margin": 0.24, "all methods": {"on_each_member's_sign": {"agree": 2, "disagree": 0}, "on_each_pair's_order": {"agree": 0, "disagree": 0, "too_close_to_tell": 1}}, "HSE06 against r²SCAN": {"on_each_member's_sign": {"agree": 2, "disagree": 0}, "on_each_pair's_order": {"agree": 0, "disagree": 0, "too_close_to_tell": 1}, "mean_difference": 0.055, "mean_absolute_difference_as_percent_of_the_mean_size": 5.4, "mean_absolute_difference_in_changes_between_members_as_percent_of_their_mean_size": null}, "DD-PBE0 against r²SCAN": {"on_each_member's_sign": {"agree": 2, "disagree": 0}, "on_each_pair's_order": {"agree": 0, "disagree": 0, "too_close_to_tell": 1}, "mean_difference": 0.095, "mean_absolute_difference_as_percent_of_the_mean_size": 9.3, "mean_absolute_difference_in_changes_between_members_as_percent_of_their_mean_size": null}, "HISS against r²SCAN": {"on_each_member's_sign": {"agree": 2, "disagree": 0}, "on_each_pair's_order": {"agree": 0, "disagree": 0, "too_close_to_tell": 1}, "mean_difference": 0.255, "mean_absolute_difference_as_percent_of_the_mean_size": 24.9, "mean_absolute_difference_in_changes_between_members_as_percent_of_their_mean_size": null}, "HSE06, relaxed against r²SCAN": {"on_each_member's_sign": {"agree": 2, "disagree": 0}, "on_each_pair's_order": {"agree": 0, "disagree": 0, "too_close_to_tell": 1}, "mean_difference": 0.055, "mean_absolute_difference_as_percent_of_the_mean_size": 5.4, "mean_absolute_difference_in_changes_between_members_as_percent_of_their_mean_size": null}}}, {"quantity": "the mean over sites of log10 of the rate per second of the lowest hop found at charge 0 (from two H on metals to one H on metal and a hydroxyl), at 400 °C", "methods_and_checks": ["Plane-wave PAW DFT, in periodic amorphous cells of about 72 metal atoms that a learned potential quenched and r²SCAN relaxed. r²SCAN found the structures, and the hybrids are single points there. DD-PBE0 has 1/ε∞ of exact exchange, and HISS is a double range-separated hybrid. \"HSE06, relaxed\" is no single point, but has each structure converged again in HSE06. At each charge DFT relaxed starting structures about the site, and for a full shell that stayed there a learned potential proposed more. The lowest form at the site was taken, which needn't be the lowest in the cell. Where hops were searched, it then settled, step by step, into any lower minimum that it reaches with its electrons kept, either over less than 0.2 eV or, if that minimum is no hop away, by a way no higher than its lowest hop. Values are for the settled form unless they say otherwise. At charge 0 only forms with both H on metals were searched, and others may lie lower. At +2, which was searched less widely, the pair is H₂, or one H on metal with a hydroxyl near it. A hop moves an O or H by over 1.5 Å to another site, or changes what an H is bonded to. It keeps any trapped electrons at every minimum and saddle on its way, and in r²SCAN has a barrier back of at least 0.15 eV. Its barrier is r²SCAN's highest saddle over the start, with no zero-point energy or correction for images. Where it has several, those within 0.1 eV of that one were tested too, and some lower ones, as where its prefactor is large. Its rate adds the waiting time over any of them that lengthens the wait by a quarter or more in some method. An untested one may still be the slowest. A rate is along that one way, and counts no time in any minimum but the start. A hop's end may fall further. A single hop may be undone, so these aren't the activation energies of diffusion. A hop is a site's lowest of its sort in r²SCAN, even where the defect would sooner ionise. A site has no value where none of that sort was converged, and may have none where its search suggests a lower one, so those that have one needn't be typical. Nor has it one in a method in which the hop is shallow, with a filled level at its start or a counted saddle over the conduction edge or within 0.3 eV of it. Rates are from harmonic transition-state theory with quantum modes and no thermal expansion, times Skodje and Truhlar's tunnelling factor for a parabolic barrier. A prefactor is one saddle's rate divided by exp(−barrier/kT), so it includes the zero-point energy, which the barrier leaves out. Every method's rate has r²SCAN's prefactor, in which any other mode within 15 cm⁻¹ of zero counts as 15. Two sites of a cell that give the same values, as where they lead to one form, count once. The methods share their sites, so they can agree on a difference that is only the sites' scatter, and the margin is only about one standard error of a difference. Against the RPA at the same structures, 36 barriers of defects with H were on average 12% lower in r²SCAN, and 7 to 8% in HSE06 and DD-PBE0, while HISS's scattered by 12%. For 24 of bare vacancies, the root mean square difference was 5% in HSE06 and DD-PBE0, 10% in r²SCAN and 14% in HISS. Converged again in cells eight times as large, in r²SCAN at the lower cutoff, 61 barriers moved by 0.10 eV (root mean square; 12% of their mean), and most where the defect rearranges the film widely. Nine more had saddles whose filled level lay over r²SCAN's conduction edge or within 0.3 eV of it, and at least four of those ionised. Even with their electrons kept at the defect, the nine fell by 25% on average (17% in HSE06 at those structures), and two by over 75%. We found no measured barrier or rate that is known to be this defect's, so these values are unchecked. Models of films' anneals and transistors' drift that were built on like calculations have missed their tests against measurements."], "members": [{"member": "In:Ga:Zn = 2:1:1, cooled at 10 K/ps", "note": "Over 8 of 8 sites, with a standard error of about 1.07.", "r²SCAN": 6.9, "HSE06": 6.4, "DD-PBE0": 6.2, "HISS": 4.9, "HSE06, relaxed": 6.4}, {"member": "In:Ga:Zn = 1:2:1, cooled at 10 K/ps", "note": "Over 6 of 8 sites, with a standard error of about 0.65.", "r²SCAN": 5.2, "HSE06": 4.8, "DD-PBE0": 4.5, "HISS": 3.4, "HSE06, relaxed": 4.8}], "agreement": {"margin": 1.51, "all methods": {"on_each_member's_sign": {"agree": 2, "disagree": 0}, "on_each_pair's_order": {"agree": 0, "disagree": 0, "too_close_to_tell": 1}}, "HSE06 against r²SCAN": {"on_each_member's_sign": {"agree": 2, "disagree": 0}, "on_each_pair's_order": {"agree": 1, "disagree": 0}, "mean_difference": -0.45, "mean_absolute_difference_as_percent_of_the_mean_size": 7.4, "mean_absolute_difference_in_changes_between_members_as_percent_of_their_mean_size": 5.9}, "DD-PBE0 against r²SCAN": {"on_each_member's_sign": {"agree": 2, "disagree": 0}, "on_each_pair's_order": {"agree": 1, "disagree": 0}, "mean_difference": -0.7, "mean_absolute_difference_as_percent_of_the_mean_size": 11.6, "mean_absolute_difference_in_changes_between_members_as_percent_of_their_mean_size": 0.0}, "HISS against r²SCAN": {"on_each_member's_sign": {"agree": 2, "disagree": 0}, "on_each_pair's_order": {"agree": 0, "disagree": 0, "too_close_to_tell": 1}, "mean_difference": -1.9, "mean_absolute_difference_as_percent_of_the_mean_size": 31.4, "mean_absolute_difference_in_changes_between_members_as_percent_of_their_mean_size": 11.8}, "HSE06, relaxed against r²SCAN": {"on_each_member's_sign": {"agree": 2, "disagree": 0}, "on_each_pair's_order": {"agree": 1, "disagree": 0}, "mean_difference": -0.45, "mean_absolute_difference_as_percent_of_the_mean_size": 7.4, "mean_absolute_difference_in_changes_between_members_as_percent_of_their_mean_size": 5.9}}}, {"quantity": "the mean over sites of the barrier of the lowest hop found at charge 0 (from two H on metals to H₂), in eV", "methods_and_checks": ["Plane-wave PAW DFT, in periodic amorphous cells of about 72 metal atoms that a learned potential quenched and r²SCAN relaxed. r²SCAN found the structures, and the hybrids are single points there. DD-PBE0 has 1/ε∞ of exact exchange, and HISS is a double range-separated hybrid. \"HSE06, relaxed\" is no single point, but has each structure converged again in HSE06. At each charge DFT relaxed starting structures about the site, and for a full shell that stayed there a learned potential proposed more. The lowest form at the site was taken, which needn't be the lowest in the cell. Where hops were searched, it then settled, step by step, into any lower minimum that it reaches with its electrons kept, either over less than 0.2 eV or, if that minimum is no hop away, by a way no higher than its lowest hop. Values are for the settled form unless they say otherwise. At charge 0 only forms with both H on metals were searched, and others may lie lower. At +2, which was searched less widely, the pair is H₂, or one H on metal with a hydroxyl near it. A hop moves an O or H by over 1.5 Å to another site, or changes what an H is bonded to. It keeps any trapped electrons at every minimum and saddle on its way, and in r²SCAN has a barrier back of at least 0.15 eV. Its barrier is r²SCAN's highest saddle over the start, with no zero-point energy or correction for images. Where it has several, those within 0.1 eV of that one were tested too, and some lower ones, as where its prefactor is large. Its rate adds the waiting time over any of them that lengthens the wait by a quarter or more in some method. An untested one may still be the slowest. A rate is along that one way, and counts no time in any minimum but the start. A hop's end may fall further. A single hop may be undone, so these aren't the activation energies of diffusion. A hop is a site's lowest of its sort in r²SCAN, even where the defect would sooner ionise. A site has no value where none of that sort was converged, and may have none where its search suggests a lower one, so those that have one needn't be typical. Nor has it one in a method in which the hop is shallow, with a filled level at its start or a counted saddle over the conduction edge or within 0.3 eV of it. Two sites of a cell that give the same values, as where they lead to one form, count once. The methods share their sites, so they can agree on a difference that is only the sites' scatter, and the margin is only about one standard error of a difference. Against the RPA at the same structures, 36 barriers of defects with H were on average 12% lower in r²SCAN, and 7 to 8% in HSE06 and DD-PBE0, while HISS's scattered by 12%. For 24 of bare vacancies, the root mean square difference was 5% in HSE06 and DD-PBE0, 10% in r²SCAN and 14% in HISS. Converged again in cells eight times as large, in r²SCAN at the lower cutoff, 61 barriers moved by 0.10 eV (root mean square; 12% of their mean), and most where the defect rearranges the film widely. Nine more had saddles whose filled level lay over r²SCAN's conduction edge or within 0.3 eV of it, and at least four of those ionised. Even with their electrons kept at the defect, the nine fell by 25% on average (17% in HSE06 at those structures), and two by over 75%. We found no measured barrier or rate that is known to be this defect's, so these values are unchecked. Models of films' anneals and transistors' drift that were built on like calculations have missed their tests against measurements."], "members": [{"member": "In:Ga:Zn = 2:1:1, cooled at 10 K/ps", "note": "Over 7 of 8 sites, with a standard error of about 0.09. In r²SCAN the hop is shallow at 3 of them, where a larger cell would probably lower its barrier.", "HSE06": 1.44, "DD-PBE0": 1.49, "HISS": 1.71, "HSE06, relaxed": 1.44}, {"member": "In:Ga:Zn = 1:2:1, cooled at 10 K/ps", "note": "Over 8 of 8 sites, with a standard error of about 0.09. In r²SCAN the hop is shallow at 2 of them, where a larger cell would probably lower its barrier.", "HSE06": 1.26, "DD-PBE0": 1.32, "HISS": 1.47, "HSE06, relaxed": 1.26}], "agreement": {"margin": 0.12, "all methods": {"on_each_member's_sign": {"agree": 2, "disagree": 0}, "on_each_pair's_order": {"agree": 1, "disagree": 0}}, "DD-PBE0 against HSE06": {"on_each_member's_sign": {"agree": 2, "disagree": 0}, "on_each_pair's_order": {"agree": 1, "disagree": 0}, "mean_difference": 0.055, "mean_absolute_difference_as_percent_of_the_mean_size": 4.1, "mean_absolute_difference_in_changes_between_members_as_percent_of_their_mean_size": 5.6}, "HISS against HSE06": {"on_each_member's_sign": {"agree": 2, "disagree": 0}, "on_each_pair's_order": {"agree": 1, "disagree": 0}, "mean_difference": 0.24, "mean_absolute_difference_as_percent_of_the_mean_size": 17.8, "mean_absolute_difference_in_changes_between_members_as_percent_of_their_mean_size": 33.3}, "HSE06, relaxed against HSE06": {"on_each_member's_sign": {"agree": 2, "disagree": 0}, "on_each_pair's_order": {"agree": 1, "disagree": 0}, "mean_difference": 0.0, "mean_absolute_difference_as_percent_of_the_mean_size": 0.0, "mean_absolute_difference_in_changes_between_members_as_percent_of_their_mean_size": 0.0}}}, {"quantity": "the mean over sites of log10 of the rate per second of the lowest hop found at charge 0 (from two H on metals to H₂), at 400 °C", "methods_and_checks": ["Plane-wave PAW DFT, in periodic amorphous cells of about 72 metal atoms that a learned potential quenched and r²SCAN relaxed. r²SCAN found the structures, and the hybrids are single points there. DD-PBE0 has 1/ε∞ of exact exchange, and HISS is a double range-separated hybrid. \"HSE06, relaxed\" is no single point, but has each structure converged again in HSE06. At each charge DFT relaxed starting structures about the site, and for a full shell that stayed there a learned potential proposed more. The lowest form at the site was taken, which needn't be the lowest in the cell. Where hops were searched, it then settled, step by step, into any lower minimum that it reaches with its electrons kept, either over less than 0.2 eV or, if that minimum is no hop away, by a way no higher than its lowest hop. Values are for the settled form unless they say otherwise. At charge 0 only forms with both H on metals were searched, and others may lie lower. At +2, which was searched less widely, the pair is H₂, or one H on metal with a hydroxyl near it. A hop moves an O or H by over 1.5 Å to another site, or changes what an H is bonded to. It keeps any trapped electrons at every minimum and saddle on its way, and in r²SCAN has a barrier back of at least 0.15 eV. Its barrier is r²SCAN's highest saddle over the start, with no zero-point energy or correction for images. Where it has several, those within 0.1 eV of that one were tested too, and some lower ones, as where its prefactor is large. Its rate adds the waiting time over any of them that lengthens the wait by a quarter or more in some method. An untested one may still be the slowest. A rate is along that one way, and counts no time in any minimum but the start. A hop's end may fall further. A single hop may be undone, so these aren't the activation energies of diffusion. A hop is a site's lowest of its sort in r²SCAN, even where the defect would sooner ionise. A site has no value where none of that sort was converged, and may have none where its search suggests a lower one, so those that have one needn't be typical. Nor has it one in a method in which the hop is shallow, with a filled level at its start or a counted saddle over the conduction edge or within 0.3 eV of it. Rates are from harmonic transition-state theory with quantum modes and no thermal expansion, times Skodje and Truhlar's tunnelling factor for a parabolic barrier. A prefactor is one saddle's rate divided by exp(−barrier/kT), so it includes the zero-point energy, which the barrier leaves out. Every method's rate has r²SCAN's prefactor, in which any other mode within 15 cm⁻¹ of zero counts as 15. Two sites of a cell that give the same values, as where they lead to one form, count once. The methods share their sites, so they can agree on a difference that is only the sites' scatter, and the margin is only about one standard error of a difference. Against the RPA at the same structures, 36 barriers of defects with H were on average 12% lower in r²SCAN, and 7 to 8% in HSE06 and DD-PBE0, while HISS's scattered by 12%. For 24 of bare vacancies, the root mean square difference was 5% in HSE06 and DD-PBE0, 10% in r²SCAN and 14% in HISS. Converged again in cells eight times as large, in r²SCAN at the lower cutoff, 61 barriers moved by 0.10 eV (root mean square; 12% of their mean), and most where the defect rearranges the film widely. Nine more had saddles whose filled level lay over r²SCAN's conduction edge or within 0.3 eV of it, and at least four of those ionised. Even with their electrons kept at the defect, the nine fell by 25% on average (17% in HSE06 at those structures), and two by over 75%. We found no measured barrier or rate that is known to be this defect's, so these values are unchecked. Models of films' anneals and transistors' drift that were built on like calculations have missed their tests against measurements."], "members": [{"member": "In:Ga:Zn = 2:1:1, cooled at 10 K/ps", "note": "Over 7 of 8 sites, with a standard error of about 0.58. In r²SCAN the hop is shallow at 3 of them, where a larger cell would probably lower its barrier.", "HSE06": 3.6, "DD-PBE0": 3.2, "HISS": 1.6, "HSE06, relaxed": 3.6}, {"member": "In:Ga:Zn = 1:2:1, cooled at 10 K/ps", "note": "Over 8 of 8 sites, with a standard error of about 0.65. In r²SCAN the hop is shallow at 2 of them, where a larger cell would probably lower its barrier.", "HSE06": 3.9, "DD-PBE0": 3.4, "HISS": 2.3, "HSE06, relaxed": 3.9}], "agreement": {"margin": 0.91, "all methods": {"on_each_member's_sign": {"agree": 2, "disagree": 0}, "on_each_pair's_order": {"agree": 0, "disagree": 0, "too_close_to_tell": 1}}, "DD-PBE0 against HSE06": {"on_each_member's_sign": {"agree": 2, "disagree": 0}, "on_each_pair's_order": {"agree": 0, "disagree": 0, "too_close_to_tell": 1}, "mean_difference": -0.45, "mean_absolute_difference_as_percent_of_the_mean_size": 12.0, "mean_absolute_difference_in_changes_between_members_as_percent_of_their_mean_size": null}, "HISS against HSE06": {"on_each_member's_sign": {"agree": 2, "disagree": 0}, "on_each_pair's_order": {"agree": 0, "disagree": 0, "too_close_to_tell": 1}, "mean_difference": -1.8, "mean_absolute_difference_as_percent_of_the_mean_size": 48.0, "mean_absolute_difference_in_changes_between_members_as_percent_of_their_mean_size": null}, "HSE06, relaxed against HSE06": {"on_each_member's_sign": {"agree": 2, "disagree": 0}, "on_each_pair's_order": {"agree": 0, "disagree": 0, "too_close_to_tell": 1}, "mean_difference": 0.0, "mean_absolute_difference_as_percent_of_the_mean_size": 0.0, "mean_absolute_difference_in_changes_between_members_as_percent_of_their_mean_size": null}}}]}